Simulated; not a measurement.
{"formula": "K3NaBe2H8", "space_group": "P-3m1", "property": "band gap", "method": {"name": "HSE06, without phonons or spin–orbit coupling, but for the values that name the coupling", "program": "dft", "known_error": "In our tests on crystals other than halides to which it gave 4 to 6 eV, HSE06 missed 14 measured band gaps by 0.4 eV on average, nearly always too narrow, and 28 edges of absorption by as much, either way."}, "values": {"band_gap_eV": 5.61, "gap_type": "indirect", "valence_top_at": "Γ", "conduction_bottom_at": "K", "least_direct_gap_eV": 6.1, "least_direct_gap_at": "Γ", "band_gap_with_spin_orbit_eV": 5.61}, "structure": {"cell": {"a": 5.501, "c": 7.273}, "sites": [["K", "1a", 0, 0, 0], ["K", "2d", "1/3", "2/3", 0.3102], ["Na", "1b", 0, 0, 0.5], ["Be", "2d", "1/3", "2/3", 0.7544], ["H", "2d", "1/3", "2/3", 0.9504], ["H", "6i", 0.1902, 0.8098, 0.6822]], "relaxed_in": "r²SCAN", "starting_structure": "a calculated one, made by putting other elements into a structure from the Materials Project or the Crystallography Open Database and relaxing it with the learned potential PET-OMat"}, "ground_state": {"method": "r²SCAN", "program": "dft", "energy_above_hull_meV_per_atom": 11, "band_gap_eV": 4.97, "magnetic_order": "none"}, "notes_on_the_results": {"notes": ["Spin–orbit coupling doesn't change the gap in r²SCAN on this structure, and so is taken not to change HSE06's."]}, "run_times": {"this_property": ["HSE06 single point with band energies (14 atoms, 36 k-points, bands at 3 k-points): 7 s on 16 vCPUs (Intel Xeon).", "r²SCAN+SOC single point with band energies (14 atoms, 4×4×4 k-mesh, with a search for the band edges over many further k-points): 6 s on 16 vCPUs (Intel Xeon).", "Together these used 3.5 vCPU-minutes.", "Of these, the runs added for a study of the band edges with spin–orbit coupling (methods run: r²SCAN+SOC) used 96 vCPU-seconds.", "A calculation may also rest on runs that weren't added for it."]}}